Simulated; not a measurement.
{"formula": "Sr2Pd4GaSb3", "space_group": "P-4m2", "property": "optical response and colour of a metal", "method": {"name": "r²SCAN", "program": "dft", "known_error": "In our tests on 21 metals, its reflectance near 633 nm missed the measured one by 4 percentage points in the median, but by 19 to 28 in copper, TiN and AuAl₂, and in an earlier test by 38 in VN."}, "notes": ["The spectrum is that of independent particles, without local fields or spin–orbit coupling. The free electrons' damping isn't calculated, but taken as 0.1 eV. The transitions between bands are smeared by 0.1 eV, and their lifetimes, which would smooth peaks and dips, are left out.", "A reflectance is a flat surface's at normal incidence, and the colour is that of its mirror reflection in daylight. They and ε are means over polarisations. The film is free-standing and has that mean ε, and the sunlight is AM1.5G. The sphere is far smaller than the wavelength, and a value for a range is a mean over photon energy. The dip is the lowest clear local minimum from 390 to 750 nm, and its place is only rough.", "The lowest plasmon is taken as the first energy at which ε₁ rises through zero with an ε₂ under 2, or under 5 if that zero is sharp. The strongest peak of energy loss can lie far higher. Over 8 eV ε₁ often grazes zero, so the plasmon can be many eV wide, and another zero could have counted. Its energy hasn't been tested against measurement."], "structure": {"cell": {"a": 4.577, "c": 10.717}, "sites": [["Sr", "2g", 0, 0.5, 0.2486], ["Pd", "1a", 0, 0, 0], ["Pd", "1b", 0.5, 0.5, 0], ["Pd", "2g", 0, 0.5, 0.6218], ["Ga", "1c", 0.5, 0.5, 0.5], ["Sb", "1d", 0, 0, 0.5], ["Sb", "2g", 0, 0.5, 0.8693]], "relaxed_in": "r²SCAN", "starting_structure": "a calculated one from the Alexandria database"}, "values": {"unscreened_plasma_energy_of_free_electrons_eV": 4.66, "least_unscreened_plasma_energy_over_polarisations_eV": 3.77, "polarisation_of_plasmon_and_onset": "across c", "lowest_plasmon_eV": 12.45, "interband_onset_eV": null, "reflectance_percent": {"450 nm": 28, "550 nm": 59, "633 nm": 58, "650 nm": 60}, "permittivity_at_633_nm": {"ε1": -6.1, "ε2": 9.4}, "dip_in_reflectance": {"wavelength_nm": 430, "reflectance_percent": 23}, "interband_ε2": {"0.5 eV": 54, "0.75 eV": 35, "1 eV": 22, "1.25 eV": 18, "1.5 eV": 17, "2 eV": 9.3, "3 eV": 5.0, "5 eV": 6.9}, "plasmonic_quality_−ε1/ε2_at_633_nm": 0.65, "colour_CIELAB": {"L*": 80, "a*": -8, "b*": 29, "C*": 30}, "sunlight_absorbed_by_an_opaque_piece_percent": 38, "daylight_through_a_10_nm_film_percent": 49, "width_of_hyperbolic_range_eV": 0.0, "absorption_of_a_small_sphere_in_water_um2_per_um3": {"400 to 700 nm": 34, "700 to 1350 nm": 6.3}, "mean_interband_ε2_from_800_to_2500_nm": 26}, "ground_state": {"method": "r²SCAN", "program": "dft", "energy_above_hull_meV_per_atom": 24, "magnetic_order": "none"}, "notes_on_the_results": {"notes": ["The free electrons' plasma energy is 4.66 eV (5.0 across c and 3.8 along c). The plasmon is given for light polarised across c, where the crystal conducts best. That polarisation's ε₁ first rises through zero at 2.66 eV, but with an ε₂ of 5.0 that is too damped to count as a plasmon. With such a loss a zero counts only if its width is under a fifth of its energy, and this one's width is 0.87 eV. The lowest zero that is sharp, or has little loss, is the plasmon at 12.45 eV. By axis, the lowest plasmons are: none under 8 eV (a zero at 2.66 eV is too damped) across c and 2.79 eV along c.", "Up to 8 eV, the mean ε₂ of the transitions between bands has local peaks of 7.4 at 4.1 eV and 5.5 at 7.7 eV. For light polarised across c, the ε₂ of the transitions between bands is already over 1 at 0.3 eV, the lowest energy that is looked at, so no onset is given. A clear window, in which it stays under 1 just above the plasmon, is looked for only where the plasmon lies under 5 eV.", "At 633 nm, by axis, ε is −4.5 + 9.5i across c and −9.4 + 9.4i along c. Depending on the polarisation, it reflects 54% across c and 67% along c, a contrast of 14 points by the unrounded values.", "Between 0.5 and 5 eV, a small sphere of it in water absorbs with its most prominent peak at 2.56 eV, where its cross-section for each volume is 63 μm² per μm³ and ε is −3.1 + 2.6i for the polarisation that absorbs most. The sphere's plasmon needs ε₁ near −3.5 and a small ε₂.", "From 5.71 eV to 6.23 eV, ε₁ is negative for one polarisation and positive for another, and that is the widest of several such stretches. But to count as hyperbolic it has to be larger in size than ε₂ in both, and no such range is 0.05 eV wide. Within that stretch it comes nearest at 6.05 eV, where ε is 0.30 + 5.3i across c and −0.28 + 4.9i along c."]}, "run_times": {"this_property": ["r²SCAN single point with independent-particle optics (10 atoms, 256 k-points, 128-point k-mesh for the optics, 172 bands, k·p interpolation between the k-points): 2.4 min on 4 vCPUs (AMD EPYC)."]}}